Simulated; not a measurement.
{"formula": "Mg2Ru2As", "space_group": "P4/mbm", "property": "optical response and colour of a metal", "method": {"name": "r²SCAN", "program": "dft", "known_error": "In our tests on 21 metals, its reflectance near 633 nm missed the measured one by 4 percentage points in the median, but by 19 to 28 in copper, TiN and AuAl₂, and in an earlier test by 38 in VN."}, "notes": ["The spectrum is that of independent particles, without local fields or spin–orbit coupling. The free electrons' damping isn't calculated, but taken as 0.1 eV. The transitions between bands are smeared by 0.1 eV, and their lifetimes, which would smooth peaks and dips, are left out.", "A reflectance is a flat surface's at normal incidence, and the colour is that of its mirror reflection in daylight. They and ε are means over polarisations. The film is free-standing and has that mean ε, and the sunlight is AM1.5G. The sphere is far smaller than the wavelength, and a value for a range is a mean over photon energy.", "The lowest plasmon is taken as the first energy at which ε₁ rises through zero with an ε₂ under 2, or under 5 if that zero is sharp. The strongest peak of energy loss can lie far higher. Over 8 eV ε₁ often grazes zero, so the plasmon can be many eV wide, and another zero could have counted. Its energy hasn't been tested against measurement."], "values": {"unscreened_plasma_energy_of_free_electrons_eV": 3.35, "least_unscreened_plasma_energy_over_polarisations_eV": 2.52, "polarisation_of_plasmon_and_onset": "along c", "lowest_plasmon_eV": 12.26, "interband_onset_eV": null, "reflectance_percent": {"450 nm": 43, "550 nm": 48, "633 nm": 54, "650 nm": 55}, "permittivity_at_633_nm": {"ε1": 13, "ε2": 18}, "interband_ε2": {"0.5 eV": 16, "0.75 eV": 20, "1 eV": 14, "1.25 eV": 13, "1.5 eV": 16, "2 eV": 19, "3 eV": 15, "5 eV": 7.7}, "colour_CIELAB": {"L*": 76, "a*": 1, "b*": 6, "C*": 6}, "sunlight_absorbed_by_an_opaque_piece_percent": 48, "daylight_through_a_10_nm_film_percent": 21, "width_of_hyperbolic_range_eV": 0.14, "absorption_of_a_small_sphere_in_water_um2_per_um3": {"400 to 700 nm": 16, "700 to 1350 nm": 3.4}, "mean_interband_ε2_from_800_to_2500_nm": 16}, "structure": {"cell": {"a": 6.197, "c": 4.313}, "sites": [["Mg", "4g", 0.1631, 0.6631, 0], ["Ru", "4h", 0.3545, 0.8545, 0.5], ["As", "2b", 0, 0, 0.5]], "relaxed_in": "r²SCAN", "starting_structure": "a calculated one from the Alexandria database"}, "ground_state": {"method": "r²SCAN", "program": "dft", "energy_above_hull_meV_per_atom": 124, "magnetic_order": "none"}, "notes_on_the_results": {"notes": ["The free electrons' plasma energy is 3.35 eV (2.5 across c and 4.6 along c). The plasmon is given for light polarised along c, where the crystal conducts best. That polarisation's ε₁ first rises through zero at 2.17 eV, but with an ε₂ of 5.1 that is too damped to count as a plasmon. The lowest zero that is sharp, or has little loss, is the plasmon at 12.26 eV.", "Up to 8 eV, the mean ε₂ of the transitions between bands has local peaks of 21 at 0.7 eV, 23 at 2.2 eV and 8.2 at 7.0 eV. For light polarised along c, the ε₂ of the transitions between bands is already over 1 at 0.3 eV, the lowest energy that is looked at, so no onset is given. A clear window, in which it stays under 1 just above the plasmon, is looked for only where the plasmon lies under 5 eV.", "At 633 nm, by axis, ε is 21 + 24i across c and −4.8 + 5.5i along c. Depending on the polarisation, it reflects 52% across c and 57% along c, a contrast of 5 points.", "Between 0.5 and 5 eV, a small sphere of it in water absorbs with its most prominent peak at 2.04 eV, where its cross-section for each volume is 18 μm² per μm³ and ε is −2.9 + 4.9i for the polarisation that absorbs most. By 5 eV that cross-section has risen further, to 47. The sphere's plasmon needs ε₁ near −3.5 and a small ε₂.", "From 1.53 eV to 1.67 eV the crystal is hyperbolic: ε₁ is negative for one polarisation and positive for another, and in both larger in size than ε₂. The loss matters least at 1.60 eV, where ε is 26 + 21i across c and −14 + 12i along c. Its lower end is set by the negative ε₁, and just beyond it ε is −16 + 16i along c. Its upper end is set by the positive ε₁, and just beyond it ε is 22 + 22i across c."]}, "run_times": {"this_property": ["r²SCAN single point with independent-particle optics (10 atoms, 350 k-points, 175-point k-mesh for the optics, 140 bands, k·p interpolation between the k-points): 76 s on 4 vCPUs (AMD EPYC)."]}}